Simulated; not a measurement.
{"material": "amorphous Y₀.₇B₀.₃O₁.₅ on 4H-SiC", "family": "amorphous insulators on GaN and silicon carbide", "design": {"channel": "4H-SiC", "host": "Y", "guest": "B", "share": 0.3, "nitrogen": 0}, "what": "one periodic stack of amorphous Y₀.₇B₀.₃O₁.₅ and 4H-SiC(0001), with two interfaces", "formula": "Y28B12C120H24O72Si120", "method": "Quenched from the melt with the learned potential PET-MAD, and partly relaxed in r²SCAN with the channel's inner planes held. The barriers use this stack's line-up, HSE06 edges for the channel, and dielectric-dependent PBE0 edges for the vibrating glass. The channel is two mirrored halves, whose backs are capped with hydrogen and face each other across a gap.", "check_against_measurements": {"summary": "Barriers for holes were compared with 18 photoemission values from three groups, mostly of simple oxides on GaN. A change of insulator within one group's values was 0.63 eV off, against 1.03 eV for predicting no change, but among the metal oxides alone it was hardly better than predicting no change. Barriers for electrons failed the same check (1.6 eV off, no better than no change), and oxynitrides, the interface's own dipole and the other properties are unchecked.", "properties": {"barrier for holes": {"bar": "missed, with an error in a change of 0.63 eV, where 0.5 was allowed and predicting no change gives 1.03", "least_change_taken_as_resolved": "0.65 eV"}}, "failed": {"barrier for electrons": "an error in a change of 1.63 eV, against a bar of 0.50 and 1.60 for predicting no change"}}, "known_limit": "Against 12 measured cases on GaN and SiC, ten of this method's conduction edges were within about 0.8 eV, as often high as low. MgO's was about 3 eV too low, and that of an oxide of Al and Ti 1.5 eV too high. So a change in the barrier for electrons between insulators was no better than predicting none.", "caveats": ["By our own rule, a cell is partly crystallised if its cations' strongest Bragg peak is over half a perfect crystal's. Glassy ones have 0.15 to 0.4 of it, and some lie between.", "The hybrid's gaps of these glasses can miss those of real films by about 2 eV either way. Silica's is 9.9 eV against a measured 8.9 (Afanas'ev and Stesmans, 2000), and MgO's barriers on GaN are 2.3 eV for holes and 0.1 for electrons, against a measured 1.2 and 2.8 (Supardan and colleagues, 2019)."], "quench_ps": 13.8, "partly_crystallised": false, "strongest_bragg_peak_of_the_cations": 0.259, "barriers_ev": {"electrons": 0.861, "holes": 2.493}, "r2scan_gap_at_one_k_point_ev": 2.03, "largest_force_left_ev_angstrom": 0.115, "structure_from_learned_potential": {"lattice_angstrom": [[9.228, 5.328, 0.0], [-9.228, 5.328, 0.0], [0.0, 0.0, 45.073]], "sites_fractional": [["Si", 0.9983, 0.4975, 0.6096], ["Si", 0.1646, 0.8337, 0.6083], ["Si", 0.9969, 0.9972, 0.6095], ["Si", 0.1688, 0.3362, 0.6105], ["Si", 0.3354, 0.6716, 0.6052], ["Si", 0.338, 0.1657, 0.6063], ["Si", 0.496, 0.5008, 0.6074], ["Si", 0.6605, 0.8353, 0.606], ["Si", 0.4984, 0.0052, 0.6048], ["Si", 0.6701, 0.3369, 0.6065], ["Si", 0.8302, 0.6655, 0.6096], ["Si", 0.8332, 0.164, 0.6084], ["C", 0.1646, 0.6655, 0.5946], ["C", 0.3301, 0.9988, 0.5924], ["C", 0.1681, 0.1673, 0.5961], ["C", 0.331, 0.5013, 0.5937], ["C", 0.4985, 0.8381, 0.5919], ["C", 0.501, 0.3356, 0.5936], ["C", 0.6645, 0.6681, 0.5947], ["C", 0.8318, 0.9982, 0.5941], ["C", 0.669, 0.169, 0.5932], ["C", 0.8356, 0.5028, 0.594], ["C", 0.9969, 0.8321, 0.5947], ["C", 0.0007, 0.3323, 0.5953], ["Si", 0.1655, 0.666, 0.5523], ["Si", 0.3321, 0.9995, 0.5512], ["Si", 0.1666, 0.1667, 0.5529], ["Si", 0.3322, 0.4996, 0.552], ["Si", 0.4998, 0.8343, 0.5508], ["Si", 0.5001, 0.3338, 0.5518], ["Si", 0.6668, 0.667, 0.5523], ["Si", 0.8334, 0.9996, 0.5522], ["Si", 0.6677, 0.1674, 0.5517], ["Si", 0.8343, 0.5009, 0.5523], ["Si", 0.9991, 0.8329, 0.5527], ["Si", 0.0003, 0.3334, 0.5529], ["C", 0.1667, 0.5, 0.5383], ["C", 0.3333, 0.8333, 0.5383], ["C", 0.1667, 1.0, 0.5383], ["C", 0.3333, 0.3333, 0.5383], ["C", 0.5, 0.6667, 0.5383], ["C", 0.5, 0.1667, 0.5383], ["C", 0.6667, 0.5, 0.5383], ["C", 0.8333, 0.8333, 0.5383], ["C", 0.6667, 1.0, 0.5383], ["C", 0.8333, 0.3333, 0.5383], ["C", 0.0, 0.6667, 0.5383], ["C", 0.0, 0.1667, 0.5383], ["Si", 0.1667, 0.5, 0.4963], ["Si", 0.3333, 0.8333, 0.4963], ["Si", 0.1667, 1.0, 0.4963], ["Si", 0.3333, 0.3333, 0.4963], ["Si", 0.5, 0.6667, 0.4963], ["Si", 0.5, 0.1667, 0.4963], ["Si", 0.6667, 0.5, 0.4963], ["Si", 0.8333, 0.8333, 0.4963], ["Si", 0.6667, 1.0, 0.4963], ["Si", 0.8333, 0.3333, 0.4963], ["Si", 0.0, 0.6667, 0.4963], ["Si", 0.0, 0.1667, 0.4963], ["C", 0.1667, 0.6667, 0.4823], ["C", 0.3333, 0.0, 0.4823], ["C", 0.1667, 0.1667, 0.4823], ["C", 0.3333, 0.5, 0.4823], ["C", 0.5, 0.8333, 0.4823], ["C", 0.5, 0.3333, 0.4823], ["C", 0.6667, 0.6667, 0.4823], ["C", 0.8333, 0.0, 0.4823], ["C", 0.6667, 0.1667, 0.4823], ["C", 0.8333, 0.5, 0.4823], ["C", 0.0, 0.8333, 0.4823], ["C", 0.0, 0.3333, 0.4823], ["Si", 0.1667, 0.6667, 0.4404], ["Si", 0.3333, 0.0, 0.4404], ["Si", 0.1667, 0.1667, 0.4404], ["Si", 0.3333, 0.5, 0.4404], ["Si", 0.5, 0.8333, 0.4404], ["Si", 0.5, 0.3333, 0.4404], ["Si", 0.6667, 0.6667, 0.4404], ["Si", 0.8333, 0.0, 0.4404], ["Si", 0.6667, 0.1667, 0.4404], ["Si", 0.8333, 0.5, 0.4404], ["Si", 0.0, 0.8333, 0.4404], ["Si", 0.0, 0.3333, 0.4404], ["C", 1.0, 0.5, 0.4266], ["C", 0.1667, 0.8333, 0.4266], ["C", 0.0, 0.0, 0.4266], ["C", 0.1667, 0.3333, 0.4266], ["C", 0.3333, 0.6667, 0.4266], ["C", 0.3333, 0.1667, 0.4266], ["C", 0.5, 0.5, 0.4266], ["C", 0.6667, 0.8333, 0.4266], ["C", 0.5, 1.0, 0.4266], ["C", 0.6667, 0.3333, 0.4266], ["C", 0.8333, 0.6667, 0.4266], ["C", 0.8333, 0.1667, 0.4266], ["Si", 1.0, 0.5, 0.3846], ["Si", 0.1667, 0.8333, 0.3846], ["Si", 0.0, 0.0, 0.3846], ["Si", 0.1667, 0.3333, 0.3846], ["Si", 0.3333, 0.6667, 0.3846], ["Si", 0.3333, 0.1667, 0.3846], ["Si", 0.5, 0.5, 0.3846], ["Si", 0.6667, 0.8333, 0.3846], ["Si", 0.5, 1.0, 0.3846], ["Si", 0.6667, 0.3333, 0.3846], ["Si", 0.8333, 0.6667, 0.3846], ["Si", 0.8333, 0.1667, 0.3846], ["C", 0.1667, 0.6667, 0.3706], ["C", 0.3333, 0.0, 0.3706], ["C", 0.1667, 0.1667, 0.3706], ["C", 0.3333, 0.5, 0.3706], ["C", 0.5, 0.8333, 0.3706], ["C", 0.5, 0.3333, 0.3706], ["C", 0.6667, 0.6667, 0.3706], ["C", 0.8333, 0.0, 0.3706], ["C", 0.6667, 0.1667, 0.3706], ["C", 0.8333, 0.5, 0.3706], ["C", 0.0, 0.8333, 0.3706], ["C", 0.0, 0.3333, 0.3706], ["H", 0.1667, 0.6667, 0.3468], ["H", 0.3333, 0.0, 0.3468], ["H", 0.1667, 0.1667, 0.3468], ["H", 0.3333, 0.5, 0.3468], ["H", 0.5, 0.8333, 0.3468], ["H", 0.5, 0.3333, 0.3468], ["H", 0.6667, 0.6667, 0.3468], ["H", 0.8333, 0.0, 0.3468], ["H", 0.6667, 0.1667, 0.3468], ["H", 0.8333, 0.5, 0.3468], ["H", 0.0, 0.8333, 0.3468], ["H", 0.0, 0.3333, 0.3468], ["Si", 0.9958, 0.4997, 0.998], ["Si", 0.1728, 0.8424, 0.9995], ["Si", 0.9956, 0.9957, 0.9998], ["Si", 0.1703, 0.348, 0.9999], ["Si", 0.3383, 0.6741, 0.0], ["Si", 0.3296, 0.1714, 0.9979], ["Si", 0.4983, 0.503, 0.9995], ["Si", 0.6588, 0.8325, 0.9986], ["Si", 0.5022, 0.0076, 0.9991], ["Si", 0.6656, 0.336, 0.9994], ["Si", 0.8324, 0.6687, 0.9998], ["Si", 0.8415, 0.1656, 0.0007], ["C", 0.1667, 0.6685, 0.0118], ["C", 0.336, 0.008, 0.0139], ["C", 0.1626, 0.1712, 0.0124], ["C", 0.3366, 0.5078, 0.0145], ["C", 0.4998, 0.8393, 0.014], ["C", 0.4984, 0.3353, 0.0131], ["C", 0.6658, 0.6697, 0.0132], ["C", 0.8289, 0.9942, 0.0139], ["C", 0.6721, 0.1713, 0.0129], ["C", 0.8323, 0.5021, 0.0134], ["C", 0.0011, 0.8334, 0.0139], ["C", 0.001, 0.3384, 0.0143], ["Si", 0.1665, 0.6667, 0.055], ["Si", 0.3339, 0.0018, 0.0555], ["Si", 0.166, 0.1675, 0.0551], ["Si", 0.3339, 0.5014, 0.056], ["Si", 0.5001, 0.8344, 0.0558], ["Si", 0.4995, 0.3332, 0.0553], ["Si", 0.6666, 0.6675, 0.0554], ["Si", 0.8321, 0.9983, 0.0557], ["Si", 0.6676, 0.1676, 0.0553], ["Si", 0.8333, 0.5002, 0.0555], ["Si", 0.0003, 0.8333, 0.0557], ["Si", 0.0002, 0.3345, 0.0558], ["C", 0.1667, 0.5, 0.0697], ["C", 0.3333, 0.8333, 0.0697], ["C", 0.1667, 1.0, 0.0697], ["C", 0.3333, 0.3333, 0.0697], ["C", 0.5, 0.6667, 0.0697], ["C", 0.5, 0.1667, 0.0697], ["C", 0.6667, 0.5, 0.0697], ["C", 0.8333, 0.8333, 0.0697], ["C", 0.6667, 1.0, 0.0697], ["C", 0.8333, 0.3333, 0.0697], ["C", 0.0, 0.6667, 0.0697], ["C", 0.0, 0.1667, 0.0697], ["Si", 0.1667, 0.5, 0.1117], ["Si", 0.3333, 0.8333, 0.1117], ["Si", 0.1667, 1.0, 0.1117], ["Si", 0.3333, 0.3333, 0.1117], ["Si", 0.5, 0.6667, 0.1117], ["Si", 0.5, 0.1667, 0.1117], ["Si", 0.6667, 0.5, 0.1117], ["Si", 0.8333, 0.8333, 0.1117], ["Si", 0.6667, 1.0, 0.1117], ["Si", 0.8333, 0.3333, 0.1117], ["Si", 0.0, 0.6667, 0.1117], ["Si", 0.0, 0.1667, 0.1117], ["C", 0.1667, 0.6667, 0.1257], ["C", 0.3333, 0.0, 0.1257], ["C", 0.1667, 0.1667, 0.1257], ["C", 0.3333, 0.5, 0.1257], ["C", 0.5, 0.8333, 0.1257], ["C", 0.5, 0.3333, 0.1257], ["C", 0.6667, 0.6667, 0.1257], ["C", 0.8333, 0.0, 0.1257], ["C", 0.6667, 0.1667, 0.1257], ["C", 0.8333, 0.5, 0.1257], ["C", 0.0, 0.8333, 0.1257], ["C", 0.0, 0.3333, 0.1257], ["Si", 0.1667, 0.6667, 0.1676], ["Si", 0.3333, 0.0, 0.1676], ["Si", 0.1667, 0.1667, 0.1676], ["Si", 0.3333, 0.5, 0.1676], ["Si", 0.5, 0.8333, 0.1676], ["Si", 0.5, 0.3333, 0.1676], ["Si", 0.6667, 0.6667, 0.1676], ["Si", 0.8333, 0.0, 0.1676], ["Si", 0.6667, 0.1667, 0.1676], ["Si", 0.8333, 0.5, 0.1676], ["Si", 0.0, 0.8333, 0.1676], ["Si", 0.0, 0.3333, 0.1676], ["C", 1.0, 0.5, 0.1814], ["C", 0.1667, 0.8333, 0.1814], ["C", 0.0, 0.0, 0.1814], ["C", 0.1667, 0.3333, 0.1814], ["C", 0.3333, 0.6667, 0.1814], ["C", 0.3333, 0.1667, 0.1814], ["C", 0.5, 0.5, 0.1814], ["C", 0.6667, 0.8333, 0.1814], ["C", 0.5, 1.0, 0.1814], ["C", 0.6667, 0.3333, 0.1814], ["C", 0.8333, 0.6667, 0.1814], ["C", 0.8333, 0.1667, 0.1814], ["Si", 1.0, 0.5, 0.2234], ["Si", 0.1667, 0.8333, 0.2234], ["Si", 0.0, 0.0, 0.2234], ["Si", 0.1667, 0.3333, 0.2234], ["Si", 0.3333, 0.6667, 0.2234], ["Si", 0.3333, 0.1667, 0.2234], ["Si", 0.5, 0.5, 0.2234], ["Si", 0.6667, 0.8333, 0.2234], ["Si", 0.5, 1.0, 0.2234], ["Si", 0.6667, 0.3333, 0.2234], ["Si", 0.8333, 0.6667, 0.2234], ["Si", 0.8333, 0.1667, 0.2234], ["C", 0.1667, 0.6667, 0.2374], ["C", 0.3333, 0.0, 0.2374], ["C", 0.1667, 0.1667, 0.2374], ["C", 0.3333, 0.5, 0.2374], ["C", 0.5, 0.8333, 0.2374], ["C", 0.5, 0.3333, 0.2374], ["C", 0.6667, 0.6667, 0.2374], ["C", 0.8333, 0.0, 0.2374], ["C", 0.6667, 0.1667, 0.2374], ["C", 0.8333, 0.5, 0.2374], ["C", 0.0, 0.8333, 0.2374], ["C", 0.0, 0.3333, 0.2374], ["H", 0.1667, 0.6667, 0.2612], ["H", 0.3333, 0.0, 0.2612], ["H", 0.1667, 0.1667, 0.2612], ["H", 0.3333, 0.5, 0.2612], ["H", 0.5, 0.8333, 0.2612], ["H", 0.5, 0.3333, 0.2612], ["H", 0.6667, 0.6667, 0.2612], ["H", 0.8333, 0.0, 0.2612], ["H", 0.6667, 0.1667, 0.2612], ["H", 0.8333, 0.5, 0.2612], ["H", 0.0, 0.8333, 0.2612], ["H", 0.0, 0.3333, 0.2612], ["O", 0.1827, 0.3797, 0.964], ["O", 0.5416, 0.5382, 0.8884], ["Y", 0.588, 0.2318, 0.8691], ["B", 0.6559, 0.6958, 0.7207], ["O", 0.1638, 0.5468, 0.8761], ["O", 0.5425, 0.3399, 0.7839], ["Y", 0.3494, 0.858, 0.7965], ["Y", 0.7865, 0.2748, 0.6766], ["Y", 0.1806, 0.1222, 0.8647], ["B", 0.0292, 0.1363, 0.7733], ["B", 0.5747, 0.2356, 0.7752], ["O", 0.7412, 0.1431, 0.8536], ["Y", 0.7793, 0.4837, 0.7995], ["O", 0.6131, 0.4027, 0.7252], ["O", 0.4793, 0.1219, 0.7572], ["O", 0.3595, 0.6888, 0.9623], ["O", 0.6672, 0.3417, 0.9624], ["O", 0.3673, 0.9948, 0.8801], ["O", 0.1439, 0.7362, 0.9133], ["O", 0.5695, 0.8963, 0.7879], ["O", 0.1865, 0.6061, 0.7944], ["Y", 0.7873, 0.2539, 0.9366], ["O", 0.8266, 0.4827, 0.6999], ["O", 0.0917, 0.246, 0.8415], ["B", 0.4616, 0.1148, 0.6563], ["B", 0.7614, 0.4766, 0.7288], ["B", 0.4368, 0.3945, 0.8939], ["O", 0.1859, 0.8623, 0.9637], ["O", 0.0408, 0.6771, 0.8221], ["O", 0.9481, 0.1941, 0.7822], ["O", 0.1765, 0.2302, 0.7674], ["O", 0.3656, 0.1569, 0.6435], ["O", 0.497, 0.5088, 0.9636], ["Y", 0.5792, 0.6992, 0.7941], ["Y", 0.7326, 0.1022, 0.806], ["B", 0.4947, 0.8021, 0.6566], ["O", 0.4847, 0.499, 0.6433], ["O", 0.3667, 0.6977, 0.6418], ["O", 0.582, 0.6328, 0.6943], ["Y", 0.8019, 0.9618, 0.6817], ["Y", 0.1823, 0.7783, 0.8674], ["B", 0.8104, 0.5115, 0.8824], ["O", 0.1352, 0.0319, 0.9097], ["O", 0.6283, 0.8428, 0.6427], ["O", 0.3873, 0.5258, 0.8154], ["O", 0.613, 0.7851, 0.8506], ["O", 0.8286, 0.1521, 0.6444], ["O", 0.8207, 0.6527, 0.6458], ["Y", 0.0158, 0.8616, 0.8061], ["Y", 0.3809, 0.5856, 0.8613], ["O", 0.3994, 0.2221, 0.8427], ["O", 0.2955, 0.3505, 0.8887], ["Y", 0.9721, 0.327, 0.8672], ["O", 0.1859, 0.3462, 0.6468], ["O", 0.6076, 0.1159, 0.9079], ["O", 0.9711, 0.4295, 0.8181], ["O", 0.9897, 0.9983, 0.6454], ["Y", 0.0105, 0.8156, 0.9339], ["Y", 0.6039, 0.4487, 0.6776], ["O", 0.0022, 0.0789, 0.7034], ["Y", 0.4937, 0.9947, 0.7183], ["O", 0.2483, 0.9934, 0.8199], ["O", 0.1066, 0.7634, 0.7158], ["O", 0.8688, 0.1571, 0.9654], ["Y", 0.0296, 0.9243, 0.7314], ["Y", 0.7627, 0.7155, 0.8592], ["B", 0.0704, 0.5732, 0.8118], ["O", 0.6244, 0.8184, 0.9615], ["O", 0.5903, 0.6655, 0.7472], ["O", 0.481, 0.8183, 0.6853], ["Y", 0.5495, 0.9288, 0.8774], ["Y", 0.3739, 0.0461, 0.9306], ["O", 0.9918, 0.4925, 0.6462], ["O", 0.5069, 0.0163, 0.9633], ["O", 0.8404, 0.6349, 0.8982], ["O", 0.8179, 0.3998, 0.8946], ["Y", 0.1002, 0.182, 0.9392], ["O", 0.1352, 0.8374, 0.7661], ["O", 0.3173, 0.1748, 0.9617], ["O", 0.164, 0.8335, 0.644], ["O", 0.7749, 0.6922, 0.8092], ["O", 0.9719, 0.9885, 0.7732], ["O", 0.9851, 0.4886, 0.9614], ["O", 0.8016, 0.7972, 0.715], ["O", 0.4874, 0.3064, 0.905], ["Y", 0.3817, 0.2657, 0.7423], ["O", 0.3649, 0.7852, 0.8445], ["O", 0.3557, 0.3555, 0.698], ["O", 0.9899, 0.8928, 0.853], ["O", 0.8368, 0.5403, 0.7532], ["B", 0.4937, 0.7654, 0.9464], ["O", 0.7511, 0.4895, 0.8539], ["Y", 0.1611, 0.3819, 0.8019], ["Y", 0.0047, 0.6725, 0.6731], ["B", 0.1856, 0.7948, 0.7418], ["O", 0.4791, 0.7697, 0.9162], ["O", 0.2508, 0.072, 0.715], ["Y", 0.3557, 0.5348, 0.6787], ["O", 0.5025, 0.0892, 0.8214], ["O", 0.988, 0.9791, 0.9636], ["O", 0.7117, 0.2605, 0.7812], ["O", 0.828, 0.6657, 0.9631], ["O", 0.7191, 0.0892, 0.7042], ["O", 0.5182, 0.1629, 0.6835], ["O", 0.3196, 0.8079, 0.7437], ["B", 0.3846, 0.1047, 0.8276], ["Y", 0.1611, 0.5492, 0.9292], ["O", 0.6706, 0.3358, 0.6425], ["Y", 0.6458, 0.5042, 0.9356], ["Y", 0.1856, 0.1557, 0.676], ["O", 0.4918, 0.019, 0.6414], ["O", 0.9993, 0.2917, 0.9129]]}, "structure_after_r2scan": {"lattice_angstrom": [[9.228, 5.328, 0.0], [-9.228, 5.328, 0.0], [0.0, 0.0, 45.073]], "sites_fractional": [["Si", 0.9986, 0.4961, 0.6098], ["Si", 0.1649, 0.8328, 0.6088], ["Si", 0.9965, 0.9957, 0.6099], ["Si", 0.1687, 0.3344, 0.6108], ["Si", 0.3352, 0.6697, 0.6055], ["Si", 0.3382, 0.1647, 0.6065], ["Si", 0.4965, 0.4992, 0.6077], ["Si", 0.6606, 0.8335, 0.6064], ["Si", 0.4985, 0.0041, 0.6053], ["Si", 0.6701, 0.3353, 0.6068], ["Si", 0.8299, 0.6639, 0.6099], ["Si", 0.8334, 0.1627, 0.6087], ["C", 0.1651, 0.6648, 0.595], ["C", 0.3304, 0.9978, 0.5928], ["C", 0.1679, 0.1658, 0.5965], ["C", 0.3313, 0.4999, 0.594], ["C", 0.4985, 0.837, 0.5924], ["C", 0.5011, 0.3343, 0.5938], ["C", 0.6646, 0.6668, 0.595], ["C", 0.8317, 0.9971, 0.5945], ["C", 0.669, 0.1675, 0.5936], ["C", 0.8355, 0.5014, 0.5943], ["C", 0.997, 0.8311, 0.595], ["C", 0.0008, 0.3311, 0.5956], ["Si", 0.1655, 0.6658, 0.5525], ["Si", 0.3321, 0.9991, 0.5515], ["Si", 0.1667, 0.1664, 0.553], ["Si", 0.3322, 0.4992, 0.5521], ["Si", 0.4998, 0.8343, 0.5511], ["Si", 0.5002, 0.3337, 0.5519], ["Si", 0.6669, 0.6668, 0.5524], ["Si", 0.8332, 0.9992, 0.5523], ["Si", 0.6677, 0.1671, 0.5519], ["Si", 0.8343, 0.5006, 0.5524], ["Si", 0.999, 0.8326, 0.5529], ["Si", 0.0004, 0.3331, 0.553], ["C", 0.1667, 0.5, 0.5383], ["C", 0.3333, 0.8333, 0.5383], ["C", 0.1667, 1.0, 0.5383], ["C", 0.3333, 0.3333, 0.5383], ["C", 0.5, 0.6667, 0.5383], ["C", 0.5, 0.1667, 0.5383], ["C", 0.6667, 0.5, 0.5383], ["C", 0.8333, 0.8333, 0.5383], ["C", 0.6667, 1.0, 0.5383], ["C", 0.8333, 0.3333, 0.5383], ["C", 0.0, 0.6667, 0.5383], ["C", 0.0, 0.1667, 0.5383], ["Si", 0.1667, 0.5, 0.4963], ["Si", 0.3333, 0.8333, 0.4963], ["Si", 0.1667, 1.0, 0.4963], ["Si", 0.3333, 0.3333, 0.4963], ["Si", 0.5, 0.6667, 0.4963], ["Si", 0.5, 0.1667, 0.4963], ["Si", 0.6667, 0.5, 0.4963], ["Si", 0.8333, 0.8333, 0.4963], ["Si", 0.6667, 1.0, 0.4963], ["Si", 0.8333, 0.3333, 0.4963], ["Si", 0.0, 0.6667, 0.4963], ["Si", 0.0, 0.1667, 0.4963], ["C", 0.1667, 0.6667, 0.4823], ["C", 0.3333, 0.0, 0.4823], ["C", 0.1667, 0.1667, 0.4823], ["C", 0.3333, 0.5, 0.4823], ["C", 0.5, 0.8333, 0.4823], ["C", 0.5, 0.3333, 0.4823], ["C", 0.6667, 0.6667, 0.4823], ["C", 0.8333, 0.0, 0.4823], ["C", 0.6667, 0.1667, 0.4823], ["C", 0.8333, 0.5, 0.4823], ["C", 0.0, 0.8333, 0.4823], ["C", 0.0, 0.3333, 0.4823], ["Si", 0.1667, 0.6667, 0.4404], ["Si", 0.3333, 0.0, 0.4404], ["Si", 0.1667, 0.1667, 0.4404], ["Si", 0.3333, 0.5, 0.4404], ["Si", 0.5, 0.8333, 0.4404], ["Si", 0.5, 0.3333, 0.4404], ["Si", 0.6667, 0.6667, 0.4404], ["Si", 0.8333, 0.0, 0.4404], ["Si", 0.6667, 0.1667, 0.4404], ["Si", 0.8333, 0.5, 0.4404], ["Si", 0.0, 0.8333, 0.4404], ["Si", 0.0, 0.3333, 0.4404], ["C", 1.0, 0.5, 0.4266], ["C", 0.1667, 0.8333, 0.4266], ["C", 0.0, 0.0, 0.4266], ["C", 0.1667, 0.3333, 0.4266], ["C", 0.3333, 0.6667, 0.4266], ["C", 0.3333, 0.1667, 0.4266], ["C", 0.5, 0.5, 0.4266], ["C", 0.6667, 0.8333, 0.4266], ["C", 0.5, 1.0, 0.4266], ["C", 0.6667, 0.3333, 0.4266], ["C", 0.8333, 0.6667, 0.4266], ["C", 0.8333, 0.1667, 0.4266], ["Si", 1.0, 0.5, 0.3846], ["Si", 0.1667, 0.8333, 0.3846], ["Si", 0.0, 0.0, 0.3846], ["Si", 0.1667, 0.3333, 0.3846], ["Si", 0.3333, 0.6667, 0.3846], ["Si", 0.3333, 0.1667, 0.3846], ["Si", 0.5, 0.5, 0.3846], ["Si", 0.6667, 0.8333, 0.3846], ["Si", 0.5, 1.0, 0.3846], ["Si", 0.6667, 0.3333, 0.3846], ["Si", 0.8333, 0.6667, 0.3846], ["Si", 0.8333, 0.1667, 0.3846], ["C", 0.1667, 0.6667, 0.3706], ["C", 0.3333, 0.0, 0.3706], ["C", 0.1667, 0.1667, 0.3706], ["C", 0.3333, 0.5, 0.3706], ["C", 0.5, 0.8333, 0.3706], ["C", 0.5, 0.3333, 0.3706], ["C", 0.6667, 0.6667, 0.3706], ["C", 0.8333, 0.0, 0.3706], ["C", 0.6667, 0.1667, 0.3706], ["C", 0.8333, 0.5, 0.3706], ["C", 0.0, 0.8333, 0.3706], ["C", 0.0, 0.3333, 0.3706], ["H", 0.1667, 0.6667, 0.3468], ["H", 0.3333, 0.0, 0.3468], ["H", 0.1667, 0.1667, 0.3468], ["H", 0.3333, 0.5, 0.3468], ["H", 0.5, 0.8333, 0.3468], ["H", 0.5, 0.3333, 0.3468], ["H", 0.6667, 0.6667, 0.3468], ["H", 0.8333, 0.0, 0.3468], ["H", 0.6667, 0.1667, 0.3468], ["H", 0.8333, 0.5, 0.3468], ["H", 0.0, 0.8333, 0.3468], ["H", 0.0, 0.3333, 0.3468], ["Si", 0.9958, 0.4976, 0.9987], ["Si", 0.1726, 0.8396, 0.0001], ["Si", 0.9953, 0.9936, 0.0001], ["Si", 0.1698, 0.3447, 0.0003], ["Si", 0.3376, 0.6712, 0.0006], ["Si", 0.33, 0.1688, 0.9985], ["Si", 0.4984, 0.5006, 0.0], ["Si", 0.6583, 0.8302, 0.9991], ["Si", 0.5023, 0.0054, 0.9997], ["Si", 0.6661, 0.3337, 0.0001], ["Si", 0.8319, 0.6667, 0.0004], ["Si", 0.8408, 0.1635, 0.0014], ["C", 0.1666, 0.6666, 0.0122], ["C", 0.3359, 0.0056, 0.0141], ["C", 0.1629, 0.169, 0.0125], ["C", 0.3364, 0.5053, 0.0146], ["C", 0.4992, 0.8372, 0.0143], ["C", 0.4985, 0.3331, 0.0134], ["C", 0.6656, 0.668, 0.0135], ["C", 0.8288, 0.9922, 0.0141], ["C", 0.6719, 0.1692, 0.0134], ["C", 0.8323, 0.5005, 0.0137], ["C", 0.0011, 0.8316, 0.014], ["C", 0.0011, 0.3363, 0.0146], ["Si", 0.1665, 0.6662, 0.0552], ["Si", 0.3339, 0.0014, 0.0556], ["Si", 0.1658, 0.167, 0.0551], ["Si", 0.3339, 0.501, 0.0561], ["Si", 0.4999, 0.834, 0.0559], ["Si", 0.4995, 0.3328, 0.0554], ["Si", 0.6665, 0.6672, 0.0556], ["Si", 0.8319, 0.9976, 0.0558], ["Si", 0.6676, 0.1672, 0.0555], ["Si", 0.8333, 0.4998, 0.0556], ["Si", 0.0001, 0.8329, 0.0558], ["Si", 0.0002, 0.3342, 0.0559], ["C", 0.1667, 0.5, 0.0697], ["C", 0.3333, 0.8333, 0.0697], ["C", 0.1667, 1.0, 0.0697], ["C", 0.3333, 0.3333, 0.0697], ["C", 0.5, 0.6667, 0.0697], ["C", 0.5, 0.1667, 0.0697], ["C", 0.6667, 0.5, 0.0697], ["C", 0.8333, 0.8333, 0.0697], ["C", 0.6667, 1.0, 0.0697], ["C", 0.8333, 0.3333, 0.0697], ["C", 0.0, 0.6667, 0.0697], ["C", 0.0, 0.1667, 0.0697], ["Si", 0.1667, 0.5, 0.1117], ["Si", 0.3333, 0.8333, 0.1117], ["Si", 0.1667, 1.0, 0.1117], ["Si", 0.3333, 0.3333, 0.1117], ["Si", 0.5, 0.6667, 0.1117], ["Si", 0.5, 0.1667, 0.1117], ["Si", 0.6667, 0.5, 0.1117], ["Si", 0.8333, 0.8333, 0.1117], ["Si", 0.6667, 1.0, 0.1117], ["Si", 0.8333, 0.3333, 0.1117], ["Si", 0.0, 0.6667, 0.1117], ["Si", 0.0, 0.1667, 0.1117], ["C", 0.1667, 0.6667, 0.1257], ["C", 0.3333, 0.0, 0.1257], ["C", 0.1667, 0.1667, 0.1257], ["C", 0.3333, 0.5, 0.1257], ["C", 0.5, 0.8333, 0.1257], ["C", 0.5, 0.3333, 0.1257], ["C", 0.6667, 0.6667, 0.1257], ["C", 0.8333, 0.0, 0.1257], ["C", 0.6667, 0.1667, 0.1257], ["C", 0.8333, 0.5, 0.1257], ["C", 0.0, 0.8333, 0.1257], ["C", 0.0, 0.3333, 0.1257], ["Si", 0.1667, 0.6667, 0.1676], ["Si", 0.3333, 0.0, 0.1676], ["Si", 0.1667, 0.1667, 0.1676], ["Si", 0.3333, 0.5, 0.1676], ["Si", 0.5, 0.8333, 0.1676], ["Si", 0.5, 0.3333, 0.1676], ["Si", 0.6667, 0.6667, 0.1676], ["Si", 0.8333, 0.0, 0.1676], ["Si", 0.6667, 0.1667, 0.1676], ["Si", 0.8333, 0.5, 0.1676], ["Si", 0.0, 0.8333, 0.1676], ["Si", 0.0, 0.3333, 0.1676], ["C", 1.0, 0.5, 0.1814], ["C", 0.1667, 0.8333, 0.1814], ["C", 0.0, 0.0, 0.1814], ["C", 0.1667, 0.3333, 0.1814], ["C", 0.3333, 0.6667, 0.1814], ["C", 0.3333, 0.1667, 0.1814], ["C", 0.5, 0.5, 0.1814], ["C", 0.6667, 0.8333, 0.1814], ["C", 0.5, 1.0, 0.1814], ["C", 0.6667, 0.3333, 0.1814], ["C", 0.8333, 0.6667, 0.1814], ["C", 0.8333, 0.1667, 0.1814], ["Si", 1.0, 0.5, 0.2234], ["Si", 0.1667, 0.8333, 0.2234], ["Si", 0.0, 0.0, 0.2234], ["Si", 0.1667, 0.3333, 0.2234], ["Si", 0.3333, 0.6667, 0.2234], ["Si", 0.3333, 0.1667, 0.2234], ["Si", 0.5, 0.5, 0.2234], ["Si", 0.6667, 0.8333, 0.2234], ["Si", 0.5, 1.0, 0.2234], ["Si", 0.6667, 0.3333, 0.2234], ["Si", 0.8333, 0.6667, 0.2234], ["Si", 0.8333, 0.1667, 0.2234], ["C", 0.1667, 0.6667, 0.2374], ["C", 0.3333, 0.0, 0.2374], ["C", 0.1667, 0.1667, 0.2374], ["C", 0.3333, 0.5, 0.2374], ["C", 0.5, 0.8333, 0.2374], ["C", 0.5, 0.3333, 0.2374], ["C", 0.6667, 0.6667, 0.2374], ["C", 0.8333, 0.0, 0.2374], ["C", 0.6667, 0.1667, 0.2374], ["C", 0.8333, 0.5, 0.2374], ["C", 0.0, 0.8333, 0.2374], ["C", 0.0, 0.3333, 0.2374], ["H", 0.1667, 0.6667, 0.2612], ["H", 0.3333, 0.0, 0.2612], ["H", 0.1667, 0.1667, 0.2612], ["H", 0.3333, 0.5, 0.2612], ["H", 0.5, 0.8333, 0.2612], ["H", 0.5, 0.3333, 0.2612], ["H", 0.6667, 0.6667, 0.2612], ["H", 0.8333, 0.0, 0.2612], ["H", 0.6667, 0.1667, 0.2612], ["H", 0.8333, 0.5, 0.2612], ["H", 0.0, 0.8333, 0.2612], ["H", 0.0, 0.3333, 0.2612], ["O", 0.1825, 0.3743, 0.9644], ["O", 0.5399, 0.5239, 0.8899], ["Y", 0.5905, 0.2207, 0.8696], ["B", 0.6572, 0.6903, 0.7212], ["O", 0.1638, 0.5337, 0.8772], ["O", 0.546, 0.3305, 0.7838], ["Y", 0.3518, 0.8434, 0.7976], ["Y", 0.7832, 0.2689, 0.6767], ["Y", 0.1877, 0.1061, 0.8658], ["B", 0.034, 0.1239, 0.7739], ["B", 0.58, 0.2281, 0.7747], ["O", 0.7444, 0.1313, 0.8542], ["Y", 0.7832, 0.4737, 0.8], ["O", 0.6158, 0.4031, 0.7256], ["O", 0.487, 0.1164, 0.7563], ["O", 0.3574, 0.6838, 0.9628], ["O", 0.6684, 0.3368, 0.9631], ["O", 0.3619, 0.985, 0.8804], ["O", 0.1432, 0.7254, 0.9139], ["O", 0.5715, 0.8822, 0.7908], ["O", 0.1934, 0.5908, 0.7954], ["Y", 0.783, 0.2428, 0.9374], ["O", 0.8292, 0.4785, 0.7005], ["O", 0.0965, 0.2307, 0.8431], ["B", 0.4636, 0.1171, 0.6565], ["B", 0.7638, 0.4733, 0.7291], ["B", 0.4364, 0.3796, 0.8953], ["O", 0.1867, 0.858, 0.9642], ["O", 0.0427, 0.6609, 0.8216], ["O", 0.9532, 0.18, 0.784], ["O", 0.1815, 0.2186, 0.7682], ["O", 0.3665, 0.1575, 0.6439], ["O", 0.4982, 0.5037, 0.964], ["Y", 0.5812, 0.6854, 0.7954], ["Y", 0.7358, 0.0917, 0.8066], ["B", 0.4942, 0.7959, 0.6569], ["O", 0.4862, 0.4957, 0.6437], ["O", 0.3659, 0.6925, 0.6424], ["O", 0.5776, 0.6259, 0.6957], ["Y", 0.8043, 0.9599, 0.6816], ["Y", 0.1779, 0.7653, 0.8682], ["B", 0.812, 0.4988, 0.8831], ["O", 0.137, 0.0215, 0.9106], ["O", 0.6287, 0.8391, 0.6433], ["O", 0.3926, 0.5134, 0.8177], ["O", 0.6154, 0.7727, 0.8528], ["O", 0.8295, 0.1499, 0.6449], ["O", 0.8204, 0.6502, 0.6463], ["Y", 0.02, 0.8478, 0.8064], ["Y", 0.3828, 0.5754, 0.8633], ["O", 0.4042, 0.2116, 0.8428], ["O", 0.2939, 0.3344, 0.8911], ["Y", 0.9747, 0.313, 0.8682], ["O", 0.1856, 0.342, 0.6473], ["O", 0.6058, 0.1025, 0.9079], ["O", 0.9768, 0.4147, 0.8191], ["O", 0.9891, 0.9954, 0.6461], ["Y", 0.0115, 0.807, 0.9347], ["Y", 0.607, 0.4487, 0.6775], ["O", 0.0036, 0.0733, 0.7045], ["Y", 0.4878, 0.9865, 0.7168], ["O", 0.2529, 0.9836, 0.8195], ["O", 0.1116, 0.7536, 0.7157], ["O", 0.8673, 0.1529, 0.9663], ["Y", 0.0309, 0.9137, 0.7313], ["Y", 0.7663, 0.7033, 0.86], ["B", 0.0747, 0.5576, 0.8119], ["O", 0.6219, 0.8136, 0.9621], ["O", 0.5987, 0.6629, 0.7485], ["O", 0.4791, 0.8102, 0.6857], ["Y", 0.547, 0.9169, 0.8777], ["Y", 0.3723, 0.0377, 0.9314], ["O", 0.993, 0.4908, 0.6465], ["O", 0.5095, 0.0153, 0.9638], ["O", 0.839, 0.6208, 0.8992], ["O", 0.8205, 0.3876, 0.8953], ["Y", 0.1071, 0.1776, 0.9395], ["O", 0.1345, 0.823, 0.7662], ["O", 0.3181, 0.1695, 0.9622], ["O", 0.1639, 0.8332, 0.6446], ["O", 0.7786, 0.6818, 0.8107], ["O", 0.9776, 0.9761, 0.7737], ["O", 0.9854, 0.4852, 0.9621], ["O", 0.8029, 0.7898, 0.7146], ["O", 0.4889, 0.2923, 0.9059], ["Y", 0.3852, 0.2572, 0.7416], ["O", 0.3634, 0.7722, 0.8458], ["O", 0.3532, 0.3487, 0.6988], ["O", 0.001, 0.8716, 0.8546], ["O", 0.8385, 0.5338, 0.7539], ["B", 0.4915, 0.7574, 0.9469], ["O", 0.7535, 0.4771, 0.8546], ["Y", 0.1679, 0.3667, 0.8036], ["Y", 0.005, 0.6688, 0.6727], ["B", 0.1887, 0.7847, 0.742], ["O", 0.4774, 0.759, 0.9165], ["O", 0.2519, 0.0624, 0.715], ["Y", 0.3531, 0.526, 0.6781], ["O", 0.5059, 0.0761, 0.8223], ["O", 0.9897, 0.9757, 0.9639], ["O", 0.7151, 0.2512, 0.7821], ["O", 0.8268, 0.662, 0.9636], ["O", 0.7163, 0.0829, 0.7044], ["O", 0.5177, 0.164, 0.6841], ["O", 0.3237, 0.8008, 0.7446], ["B", 0.3893, 0.0948, 0.8274], ["Y", 0.1586, 0.5367, 0.9303], ["O", 0.6695, 0.3322, 0.643], ["Y", 0.6469, 0.4971, 0.9367], ["Y", 0.1853, 0.1501, 0.676], ["O", 0.4935, 0.02, 0.6422], ["O", 0.9977, 0.2798, 0.9139]]}, "definitions": "The barrier for holes is the channel's valence edge less the insulator's, and that for electrons is the insulator's conduction edge less the channel's. By our own rule, the glass's valence edge passes over one filled level for every 20 anions, which in oxides usually puts it 0.2 to 0.7 eV under the highest, and with nitrogen can put it further. Its conduction edge passes over up to as many empty levels that are spread over fewer than ten atoms.", "run_times": ["r²SCAN and HSE06 on the channel's crystal (8 atoms): 8 s on 16 vCPUs (Intel Xeon).", "melt, quench and vibrations of the glass with PET-MAD, 6 runs (100 atoms): 1,463 to 1,581 s each on 4 vCPUs (AMD EPYC).", "r²SCAN relaxation of the glass in the DFT code, 6 runs (100 atoms): 143 to 268 s each on 16 vCPUs (AMD EPYC).", "levels of the glass in the DFT code, once with HSE06 and twice with dielectric-dependent PBE0, 6 runs (100 atoms): 179 to 656 s each on 16 vCPUs (AMD EPYC, Intel Xeon).", "melt and quench of the insulator on the channel with PET-MAD, 10 runs (280 atoms): 1,084 to 1,749 s each on 16 vCPUs (AMD EPYC, Intel Xeon).", "r²SCAN relaxation of the stack in the DFT code, 10 runs (376 atoms): 214 to 684 s each on 16 vCPUs (AMD EPYC, Intel Xeon)."]}